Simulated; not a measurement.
{"formula": "C9H17NO4", "space_group": "P2_1", "property": "electric field gradients and quadrupole couplings", "method": {"name": "r²SCAN+rVV10", "program": "dft", "known_error": "In our tests on 74 crystals, 83 quadrupole couplings of various elements lay typically 10% from the measured ones, and within 25% four times in five, though small ones can be far off."}, "notes": ["The gradients are for atoms at rest. Vzz is the tensor's principal value of largest size. A coupling is the size of eQVzz/h, for the isotope's tabulated quadrupole moment Q (Stone, IAEA, INDC(NDS)-0833, 2021). A site's number counts its element's sites in the structure's order.", "Our tests had no ²H, and no ¹⁴N in a molecule. Where water or a CH₃, NH₃ or NH₄ group turns, a measured coupling is an average, and can be far smaller.", "The remaining notes are on the crystal's structure and ground state.", "In a crystal of molecules, the gap in r²SCAN+rVV10 was typically 35 to 45% narrower than by G₀W₀ in our tests."], "caution": "Some of these results are doubtful; see the notes after them.", "structure": {"cell": {"a": 6.91, "b": 6.718, "c": 10.799, "beta": 108.49}, "sites": [["C", "2a", 0.0069, 0, 0.1744], ["C", "2a", 0.0433, 0.7057, 0.8896], ["C", "2a", 0.101, 0.3138, 0.6631], ["C", "2a", 0.1752, 0.341, 0.5455], ["C", "2a", 0.1947, 0.8007, 0.8274], ["C", "2a", 0.2627, 0.6211, 0.7638], ["C", "2a", 0.3496, 0.6588, 0.6534], ["C", "2a", 0.3617, 0.9151, 0.9279], ["C", "2a", 0.3687, 0.4655, 0.5833], ["H", "2a", 0.0444, 0.7335, 0.3658], ["H", "2a", 0.0748, 0.3828, 0.8931], ["H", "2a", 0.1162, 0.6898, 0.9948], ["H", "2a", 0.0585, 0.4195, 0.4678], ["H", "2a", 0.0932, 0.2969, 0.1272], ["H", "2a", 0.1038, 0.1153, 0.415], ["H", "2a", 0.1129, 0.9028, 0.749], ["H", "2a", 0.1697, 0.9658, 0.2073], ["H", "2a", 0.2143, 0.2256, 0.7376], ["H", "2a", 0.2488, 0.7612, 0.5823], ["H", "2a", 0.2903, 1.0265, 0.9738], ["H", "2a", 0.3747, 0.5331, 0.84], ["H", "2a", 0.4453, 0.8113, 1.0048], ["H", "2a", 0.4276, 0.3302, 0.3626], ["H", "2a", 0.4656, 0.4274, 0.1828], ["H", "2a", 0.4916, 0.3763, 0.6504], ["H", "2a", 0.447, 0.0705, 0.5114], ["O", "2a", 0.2151, 0.1527, 0.4986], ["O", "2a", 0.4158, 0.5091, 0.4671], ["O", "2a", 0.4533, 0.2458, 0.2942], ["O", "2a", 0.4954, 1.0205, 0.875], ["N", "2a", 0.0709, 0.5086, 0.7138]], "relaxed_in": "r²SCAN+rVV10", "starting_structure": "a measured one from the Crystallography Open Database"}, "values": {"sites": {"C1": {"Vzz_1e21_V_per_m2": 2.59, "asymmetry": 0.25}, "C2": {"Vzz_1e21_V_per_m2": 0.98, "asymmetry": 0.86}, "C3": {"Vzz_1e21_V_per_m2": 2.26, "asymmetry": 0.33}, "C4": {"Vzz_1e21_V_per_m2": 3.49, "asymmetry": 0.11}, "C5": {"Vzz_1e21_V_per_m2": 0.71, "asymmetry": 0.4}, "C6": {"Vzz_1e21_V_per_m2": 2.14, "asymmetry": 0.17}, "C7": {"Vzz_1e21_V_per_m2": 3.36, "asymmetry": 0.07}, "C8": {"Vzz_1e21_V_per_m2": 3.32, "asymmetry": 0.29}, "C9": {"Vzz_1e21_V_per_m2": 3.58, "asymmetry": 0.07}, "H1": {"Vzz_1e21_V_per_m2": 2.65, "asymmetry": 0.05, "isotope": "2H", "quadrupole_coupling_size_MHz": 0.183, "highest_NQR_line_MHz": 0.14}, "H2": {"Vzz_1e21_V_per_m2": 2.61, "asymmetry": 0.06, "isotope": "2H", "quadrupole_coupling_size_MHz": 0.181, "highest_NQR_line_MHz": 0.138}, "H3": {"Vzz_1e21_V_per_m2": 2.74, "asymmetry": 0.03, "isotope": "2H", "quadrupole_coupling_size_MHz": 0.189, "highest_NQR_line_MHz": 0.144}, "H4": {"Vzz_1e21_V_per_m2": 2.59, "asymmetry": 0.06, "isotope": "2H", "quadrupole_coupling_size_MHz": 0.179, "highest_NQR_line_MHz": 0.137}, "H5": {"Vzz_1e21_V_per_m2": 2.78, "asymmetry": 0.02, "isotope": "2H", "quadrupole_coupling_size_MHz": 0.192, "highest_NQR_line_MHz": 0.145}, "H6": {"Vzz_1e21_V_per_m2": 2.16, "asymmetry": 0.23, "isotope": "2H", "quadrupole_coupling_size_MHz": 0.15, "highest_NQR_line_MHz": 0.121}, "H7": {"Vzz_1e21_V_per_m2": 2.7, "asymmetry": 0.02, "isotope": "2H", "quadrupole_coupling_size_MHz": 0.186, "highest_NQR_line_MHz": 0.141}, "H8": {"Vzz_1e21_V_per_m2": 2.74, "asymmetry": 0.06, "isotope": "2H", "quadrupole_coupling_size_MHz": 0.189, "highest_NQR_line_MHz": 0.145}, "H9": {"Vzz_1e21_V_per_m2": 2.47, "asymmetry": 0.04, "isotope": "2H", "quadrupole_coupling_size_MHz": 0.17, "highest_NQR_line_MHz": 0.13}, "H10": {"Vzz_1e21_V_per_m2": 2.58, "asymmetry": 0.05, "isotope": "2H", "quadrupole_coupling_size_MHz": 0.178, "highest_NQR_line_MHz": 0.136}, "H11": {"Vzz_1e21_V_per_m2": 2.66, "asymmetry": 0.07, "isotope": "2H", "quadrupole_coupling_size_MHz": 0.184, "highest_NQR_line_MHz": 0.141}, "H12": {"Vzz_1e21_V_per_m2": 2.5, "asymmetry": 0.03, "isotope": "2H", "quadrupole_coupling_size_MHz": 0.173, "highest_NQR_line_MHz": 0.131}, "H13": {"Vzz_1e21_V_per_m2": 2.53, "asymmetry": 0.05, "isotope": "2H", "quadrupole_coupling_size_MHz": 0.175, "highest_NQR_line_MHz": 0.133}, "H14": {"Vzz_1e21_V_per_m2": 2.94, "asymmetry": 0.16, "isotope": "2H", "quadrupole_coupling_size_MHz": 0.203, "highest_NQR_line_MHz": 0.161}, "H15": {"Vzz_1e21_V_per_m2": 3.36, "asymmetry": 0.18, "isotope": "2H", "quadrupole_coupling_size_MHz": 0.232, "highest_NQR_line_MHz": 0.184}, "H16": {"Vzz_1e21_V_per_m2": 2.53, "asymmetry": 0.05, "isotope": "2H", "quadrupole_coupling_size_MHz": 0.175, "highest_NQR_line_MHz": 0.134}, "H17": {"Vzz_1e21_V_per_m2": 2.91, "asymmetry": 0.15, "isotope": "2H", "quadrupole_coupling_size_MHz": 0.201, "highest_NQR_line_MHz": 0.158}, "O1": {"Vzz_1e21_V_per_m2": 15.6, "asymmetry": 0.94, "isotope": "17O", "quadrupole_coupling_size_MHz": 9.67, "highest_NQR_line_MHz": 2.58}, "O2": {"Vzz_1e21_V_per_m2": 15.1, "asymmetry": 0.99, "isotope": "17O", "quadrupole_coupling_size_MHz": 9.33, "highest_NQR_line_MHz": 2.47}, "O3": {"Vzz_1e21_V_per_m2": 15.5, "asymmetry": 0.96, "isotope": "17O", "quadrupole_coupling_size_MHz": 9.57, "highest_NQR_line_MHz": 2.55}, "O4": {"Vzz_1e21_V_per_m2": -16.2, "asymmetry": 0.98, "isotope": "17O", "quadrupole_coupling_size_MHz": 10.0, "highest_NQR_line_MHz": 2.65}, "N": {"Vzz_1e21_V_per_m2": -9.39, "asymmetry": 0.02, "Vzz_axis": "at 71° to its shortest bond (to C)", "isotope": "14N", "quadrupole_coupling_size_MHz": 4.64, "highest_NQR_line_MHz": 3.5}}}, "ground_state": {"method": "r²SCAN+rVV10", "program": "dft", "energy_above_hull_meV_per_atom": 156, "magnetic_order": "none"}, "notes_on_the_results": {"notes": ["Among the atoms of N, Vzz lies along 2 different directions.", "By Löwdin's projections, N's p orbital along the axis of Vzz holds 1.61 electrons, and the two across it 1.15 each on average. These counts move charge from anions to cations, so they compare only between sites with like neighbours, and to about 0.03 electron. In our tests such counts followed large changes of a gradient, but not always those of about 10%.", "Where the asymmetry is near 1, Vzz's sign and axis say little.", "The remaining notes are on the crystal's structure and ground state.", "Its volume ends 7% smaller than in the measured structure from which it began. The calculation leaves out thermal and zero-point expansion."]}, "run_times": {"this_property": ["r²SCAN+rVV10 single point with electric field gradients (62 atoms, 90 k-points): 33 s on 16 vCPUs (AMD EPYC).", "r²SCAN+rVV10 single point (62 atoms, 90 k-points): 40 s on 16 vCPUs (AMD EPYC).", "Together these used 19 vCPU-minutes."]}}